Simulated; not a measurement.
{"molecule": "InMe(NMe3)", "what": "How methyl(trimethylamine)indium ionises, takes up an electron and breaks into ions, in the gas", "formula": "C4H12InN", "ligands": {"Me": "methyl", "NMe3": "trimethylamine"}, "about": "Each species is calculated as one molecule in vacuum, in its lowest form found. Molecules are chosen to fill series, and some have never been made.", "series": ["The ions of MMe(NMe3), in the gas", "The ions of In(NMe3)X, in the gas", "The ions of InMeL (L neutral), in the gas", "The ions of InMeₙ(NMe3), in the gas", "Ions by the loss of Me from MMe(NMe3), in the gas", "Ions by the loss of X from In(NMe3)X, in the gas", "Ions by the loss of Me from InMeL (L neutral), in the gas", "Ions by the loss of Me from InMeₙ(NMe3), in the gas", "Ions by the loss of NMe3 from MMe(NMe3), in the gas", "Ions by the loss of NMe3 from In(NMe3)X, in the gas", "Ions by the loss of L from InMeL (L neutral), in the gas", "Ions by the loss of NMe3 from InMeₙ(NMe3), in the gas"], "method": {"program": "PySCF 2.15.1, with density fitting. Our own code converges most of its orbitals, by direct minimisation, moves the atoms, and does some of its sums in a faster order.", "structures": "Relaxed in ωB97X-D3(BJ) and def2-TZVP (def2-SVP on C and H past 12 atoms), with core potentials beyond Kr, and with diffuse s and p functions for an anion. Differences of its forces gave the harmonic vibrations. Hirshfeld's charges and spins rest on spherical, spin-restricted Hartree–Fock atoms in their ground configurations, with fractional fillings.", "search": "A neutral's shapes, conformers and spins were searched with the learned potential OrbMol-v2, and then with DFT. Each ion was relaxed in its likely spins, first in def2-SVP, from the neutral's structure, from forms that the potential proposed and, with up to 8 atoms, from stretched and bent ones. It's the lowest form that any start reached, even if its bonds changed. Other isomers weren't searched for, and may lie lower. A second search for In(NMe3)⁻ started with a neutral ligand pulled off.", "energies": "Differences of single points on those structures, with all electrons and scalar relativity (X2C), in x2c-TZVPPall with diffuse s, p and d functions (on H, x2c-TZVPall with a diffuse s). Each electronic state is the lowest found in ωB97X-D3(BJ), and the other methods start from it. Open shells are unrestricted, and so is a singlet where that was found to lower it. The main method is ωB97M-V, whose VV10 term is added after convergence, and B2GP-PLYP is a double hybrid. Each species has the spin that is lowest in ωB97M-V, unless all three other functionals put another lower. PBE0, and r²SCAN more so, tend to spread a hole or an extra electron too widely, which makes such ions too stable. An anion counts only if it holds its electron, in ωB97M-V and at its own structure, since the energy of one that doesn't depends on the basis.", "CCSD(T)": "On BHandHLYP's determinant of the same state, in x2c-QZVPPall with diffuse s to f functions (on H, x2c-TZVPPall with diffuse s and p). The empty orbitals are cut to the natural ones with fillings over about 10⁻⁴, and MP2 adds the rest. The valence is correlated, with the outer core of groups 1 to 12 and the filled d shell of groups 13 and 14. It isn't extrapolated to a complete basis.", "shared_terms": "Every method's value includes the same spin–orbit shift, from two-component X2C with Boettger's screening, in a split-valence basis, with 30% exact and 70% non-collinear Slater exchange, whose spin part is scaled where a transition metal's spin would otherwise change. In tests that scaling itself lowered a state by up to 0.14 eV (2% of an ionisation energy), and which states had it isn't recorded. The shift can also miss much of a degenerate level's lowering, which matters most in small radicals of heavy metals. Adiabatic values and thresholds are for 0 K, with the same unscaled zero-point energies. Vertical ones have none. An affinity is positive where the anion lies below the neutral.", "neutrals_whose_search_was_refined_in_PBE0-D3(BJ)_in_dft": ["CH3", "InMe", "NMe3"]}, "checks_against_measurements": ["On 58 measured vertical ionisation energies of main-group molecules (all closed-shell, and mostly halides, hydrides and organics), ωB97M-V is off by a mean of 0.14 eV (1.3%), which passes the limit of 3% that was set beforehand, as do its trends. It had no case like this one, so this counts as unchecked.", "On 34 measured adiabatic ionisation energies of main-group molecules (mostly small hydrides, halides and alkyls, and none of Ga, In, Sn or Zn), ωB97M-V is off by a mean of 0.16 eV (1.6%), which passes the limit of 3% that was set beforehand, as do its trends. It had no case like this one, so this counts as unchecked.", "On 16 measured thresholds of dissociative ionisation (of halomethanes, three hydrides and three carbonyls), ωB97M-V is off by a mean of 0.25 eV (2.1%), which passes the limit of 3% that was set beforehand, as do its trends. It had no case like this one, so this counts as unchecked.", "Vertical affinities and the other thresholds have no check of their own."], "check_of_the_search": "120 of these molecules, of up to 25 atoms, were drawn at random and calculated again from other starts, with twice the search. Of 63 main-group ones, 59 kept their ionisation energies and adiabatic affinity within 0.05 eV (about 0.5% of an ionisation energy), and in 1 a value changed by over 0.2 eV or only one search found the ion. Of 57 with a transition metal, 54 kept their ionisation energies and adiabatic affinity within 0.05 eV (about 0.5% of an ionisation energy), and in none a value changed by over 0.2 eV or only one search found the ion.", "check_in_a_second_code": "Psi4 1.11 repeated ωB97M-V's single points for 56 small molecules drawn at random, from its own first guess and with no search for the electronic state. Of 99 adiabatic ionisation energies and affinities, 88 agree within 0.02 eV (about 0.2% of an ionisation energy, or 1% of an affinity), and 9 differ by over 0.1 eV. In 8 of those Psi4's total energies are the higher, as they would be if it stopped in a higher state. The median difference is 0.3 meV. ", "doubts": ["Some of these results are doubtful; see the notes after them."], "ionisation": {"vertical_ionisation_energy": {"eV": {"ωB97M-V": 6.7, "PBE0-D3(BJ)": 6.55, "r²SCAN-D4": 6.53, "B2GP-PLYP-D3(BJ)": 6.64, "CCSD(T)": 6.74}, "agreement": "They agree on its sign, and span 0.21 eV (3% of ωB97M-V's).", "of_which_eV": {"spin–orbit": 0.0}}, "adiabatic_ionisation_energy": {"eV": {"ωB97M-V": 6.41, "PBE0-D3(BJ)": 6.29, "r²SCAN-D4": 6.25, "B2GP-PLYP-D3(BJ)": 6.35, "CCSD(T)": 6.44}, "agreement": "They agree on its sign, and span 0.19 eV (3% of ωB97M-V's).", "of_which_eV": {"zero-point": 0.05, "spin–orbit": 0.0}}, "the_ion's_relaxation_from_the_neutral's_structure_in_ωB97M-V_eV": -0.34, "the_orbital_that_is_emptied_in_ωB97M-V": {"percent_on": {"In 5s": 32, "C 2p": 29, "In 5p": 26, "beyond the free atoms' filled and partly filled shells": 4}, "rms_radius_Å": 2.1, "without_that_electron_it_is_a": "doublet"}}, "attachment": {"notes": ["At the neutral's structure, InMe(NMe3)⁻ isn't bound in these calculations, so no vertical affinity is given.", "No form of InMe(NMe3)⁻ was found that holds its electron and lies less than 1 eV above InMe(NMe3), in ωB97X-D3(BJ) and without zero-point energy.", "With its dipole of 3.4 D in ωB97M-V, the neutral may hold an electron very weakly at its own structure, farther out than these bases reach."]}, "breaking": {"a_threshold_is": "The least energy that an electron has to bring, for two parts at rest in their lowest forms. An ion can appear later than that, since no barrier or rate of breaking is calculated, and attachment happens only at the molecule's resonances, which aren't calculated either. A negative threshold means that the step gives out energy. To break a bond into neutrals or an ion pair, an electron usually has to excite the molecule first, which can take several eV more than the energy given. Only the breaks that are listed were calculated, and another, such as one within a ligand or the loss of H2 or HX, may need less.", "breaks": [{"parts": [{"species": "In(NMe3)", "name": "(trimethylamine)indium", "spins": {"In(NMe3)": "doublet", "In(NMe3)⁺": "singlet", "In(NMe3)⁻": "triplet"}, "in_ωB97M-V_eV": {"adiabatic ionisation energy": 4.73, "adiabatic electron affinity, to In(NMe3)⁻ (as loosely held pieces)": 0.02}, "notes": ["In(NMe3)⁻ has 1 stretched or broken In–N bond (4.40 Å). Without the long bond, its pieces are In (Hirshfeld charge -0.89) and C3H9N (Hirshfeld charge -0.11)."]}, {"species": "CH3", "name": "methyl radical", "spins": {"CH3": "doublet", "CH3⁺": "singlet", "CH3⁻": "singlet"}, "in_ωB97M-V_eV": {"adiabatic ionisation energy": 9.74, "adiabatic electron affinity": 0.05}}], "thresholds": [{"bond dissociation energy at 0 K": "InMe(NMe3) → In(NMe3) + CH3", "eV": {"ωB97M-V": 2.35, "PBE0-D3(BJ)": 2.2, "r²SCAN-D4": 2.09, "B2GP-PLYP-D3(BJ)": 2.23, "CCSD(T)": 2.31}, "agreement": "They agree on its sign, and span 0.26 eV (11% of ωB97M-V's).", "of_which_eV": {"zero-point": -0.13, "spin–orbit": -0.09}}, {"dissociative ionisation": "e⁻ + InMe(NMe3) → In(NMe3)⁺ + CH3 + 2 e⁻", "eV": {"ωB97M-V": 7.08, "PBE0-D3(BJ)": 6.97, "r²SCAN-D4": 6.94, "B2GP-PLYP-D3(BJ)": 6.89, "CCSD(T)": 7.03}, "agreement": "They agree on its sign, and span 0.19 eV (3% of ωB97M-V's).", "of_which_eV": {"zero-point": -0.11, "spin–orbit": 0.01}, "dissociation_energy_of_InMe(NMe3)⁺_into_these_in_ωB97M-V_eV": 0.67}, {"dissociative ionisation": "e⁻ + InMe(NMe3) → In(NMe3) + CH3⁺ + 2 e⁻", "eV": {"ωB97M-V": 12.09, "PBE0-D3(BJ)": 12.19, "r²SCAN-D4": 12.24, "B2GP-PLYP-D3(BJ)": 12.01, "CCSD(T)": 12.12}, "agreement": "They agree on its sign, and span 0.23 eV (2% of ωB97M-V's).", "of_which_eV": {"zero-point": -0.08, "spin–orbit": -0.09}, "dissociation_energy_of_InMe(NMe3)⁺_into_these_in_ωB97M-V_eV": 5.67}, {"dissociative attachment": "e⁻ + InMe(NMe3) → In(NMe3)⁻ (as loosely held pieces) + CH3", "eV": {"ωB97M-V": 2.33, "PBE0-D3(BJ)": 2.07, "r²SCAN-D4": 1.92, "B2GP-PLYP-D3(BJ)": 2.32, "CCSD(T)": 2.27}, "agreement": "They agree on its sign, and span 0.41 eV (18% of ωB97M-V's).", "of_which_eV": {"zero-point": -0.16, "spin–orbit": -0.04}}, {"dissociative attachment": "e⁻ + InMe(NMe3) → In(NMe3) + CH3⁻", "eV": {"ωB97M-V": 2.3, "PBE0-D3(BJ)": 2.27, "r²SCAN-D4": 2.22, "B2GP-PLYP-D3(BJ)": 2.28, "CCSD(T)": 2.26}, "agreement": "They agree on its sign, and span 0.08 eV (3% of ωB97M-V's).", "of_which_eV": {"zero-point": -0.16, "spin–orbit": -0.09}}, {"ion pair": "e⁻ + InMe(NMe3) → In(NMe3)⁺ + CH3⁻ + e⁻", "eV": {"ωB97M-V": 7.03, "PBE0-D3(BJ)": 7.04, "r²SCAN-D4": 7.07, "B2GP-PLYP-D3(BJ)": 6.94, "CCSD(T)": 6.98}, "agreement": "They agree on its sign, and span 0.13 eV (2% of ωB97M-V's).", "of_which_eV": {"zero-point": -0.14, "spin–orbit": 0.01}}]}, {"parts": [{"species": "InMe", "name": "methylindium", "spins": {"InMe": "singlet", "InMe⁺": "doublet", "InMe⁻": "doublet"}, "in_ωB97M-V_eV": {"adiabatic ionisation energy": 7.41, "adiabatic electron affinity": 0.1}}, {"species": "NMe3", "name": "trimethylamine", "spins": {"NMe3": "singlet", "NMe3⁺": "doublet"}, "in_ωB97M-V_eV": {"adiabatic ionisation energy": 7.72}, "notes": ["No form of NMe3⁻ was found that holds its electron and lies less than 1 eV above NMe3, in ωB97X-D3(BJ) and without zero-point energy."]}], "thresholds": [{"bond dissociation energy at 0 K": "InMe(NMe3) → InMe + NMe3", "eV": {"ωB97M-V": 0.47, "PBE0-D3(BJ)": 0.47, "r²SCAN-D4": 0.51, "B2GP-PLYP-D3(BJ)": 0.52, "CCSD(T)": 0.51}, "agreement": "They agree on its sign, and span 0.05 eV (11% of ωB97M-V's).", "of_which_eV": {"zero-point": -0.06, "spin–orbit": 0.0}}, {"dissociative ionisation": "e⁻ + InMe(NMe3) → InMe⁺ + NMe3 + 2 e⁻", "eV": {"ωB97M-V": 7.87, "PBE0-D3(BJ)": 7.76, "r²SCAN-D4": 7.77, "B2GP-PLYP-D3(BJ)": 7.84, "CCSD(T)": 7.93}, "agreement": "They agree on its sign, and span 0.17 eV (2% of ωB97M-V's).", "of_which_eV": {"zero-point": -0.05, "spin–orbit": 0.01}, "dissociation_energy_of_InMe(NMe3)⁺_into_these_in_ωB97M-V_eV": 1.46}, {"dissociative ionisation": "e⁻ + InMe(NMe3) → InMe + NMe3⁺ + 2 e⁻", "eV": {"ωB97M-V": 8.19, "PBE0-D3(BJ)": 8.03, "r²SCAN-D4": 7.97, "B2GP-PLYP-D3(BJ)": 8.22, "CCSD(T)": 8.32}, "agreement": "They agree on its sign, and span 0.35 eV (4% of ωB97M-V's).", "of_which_eV": {"zero-point": -0.1, "spin–orbit": 0.0}, "dissociation_energy_of_InMe(NMe3)⁺_into_these_in_ωB97M-V_eV": 1.78}, {"dissociative attachment": "e⁻ + InMe(NMe3) → InMe⁻ + NMe3", "eV": {"ωB97M-V": 0.36, "PBE0-D3(BJ)": 0.25, "r²SCAN-D4": 0.21, "B2GP-PLYP-D3(BJ)": 0.42, "CCSD(T)": 0.35}, "agreement": "They agree on its sign, and span 0.21 eV (58% of ωB97M-V's).", "of_which_eV": {"zero-point": -0.08, "spin–orbit": -0.07}}, {"ion pair": "e⁻ + InMe(NMe3) → InMe⁻ + NMe3⁺ + e⁻", "eV": {"ωB97M-V": 8.09, "PBE0-D3(BJ)": 7.81, "r²SCAN-D4": 7.67, "B2GP-PLYP-D3(BJ)": 8.12, "CCSD(T)": 8.17}, "agreement": "They agree on its sign, and span 0.50 eV (6% of ωB97M-V's).", "of_which_eV": {"zero-point": -0.13, "spin–orbit": -0.07}}]}], "notes": ["In ωB97M-V the lowest dissociative ionisation here is e⁻ + InMe(NMe3) → In(NMe3)⁺ + CH3 + 2 e⁻, at 7.08 eV. It's the lowest in the other methods too.", "In ωB97M-V the lowest dissociative attachment here is e⁻ + InMe(NMe3) → InMe⁻ + NMe3, at 0.36 eV. It's the lowest in the other methods too."]}, "structures": [{"species": "InMe(NMe3)", "spin": "singlet", "spins_relaxed": ["singlet", "triplet"], "starts_relaxed": {"by the learned potential": 46, "by DFT": 4}, "in_ωB97X-D3(BJ)": {"parts": [{"part": "In", "count": 1, "Hirshfeld_charge_e": 0.12}, {"part": "Me", "count": 1, "distances_Å": {"In–C": 2.242}, "Hirshfeld_charge_e": -0.3}, {"part": "NMe3", "count": 1, "distances_Å": {"In–N": 2.63}, "Hirshfeld_charge_e": 0.17}], "angles_degrees": {"C–In–N": [87]}, "zero_point_energy_eV": 4.265, "atoms_Å": "In 0.000 0.000 0.000; C 1.269 0.324 1.820; H 1.203 1.368 2.178; H 1.009 -0.330 2.673; H 2.331 0.135 1.581; C -2.099 -1.199 2.250; N -2.090 0.105 1.593; C -1.972 1.190 2.563; C -3.268 0.276 0.747; H -2.116 -1.995 1.490; H -2.982 -1.326 2.908; H -1.189 -1.313 2.856; H -1.067 1.048 3.169; H -1.886 2.151 2.034; H -2.853 1.238 3.236; H -3.298 -0.521 -0.011; H -4.206 0.247 1.338; H -3.210 1.241 0.222"}}, {"species": "InMe(NMe3)⁺", "spin": "doublet", "⟨S²⟩_in_ωB97M-V": 0.76, "starts_relaxed": {"by the learned potential": 20, "by DFT": 3}, "in_ωB97X-D3(BJ)": {"parts": [{"part": "In", "count": 1, "Hirshfeld_charge_e": 0.6, "Hirshfeld_spin": 0.61}, {"part": "Me", "count": 1, "distances_Å": {"In–C": 2.189}, "Hirshfeld_charge_e": -0.01, "Hirshfeld_spin": 0.3}, {"part": "NMe3", "count": 1, "distances_Å": {"In–N": 2.339}, "Hirshfeld_charge_e": 0.41, "Hirshfeld_spin": 0.08}], "angles_degrees": {"C–In–N": [106]}, "zero_point_energy_eV": 4.315, "atoms_Å": "In 0.000 0.000 0.000; C 1.598 0.195 1.484; H 1.568 1.229 1.858; H 1.390 -0.527 2.288; H 2.558 -0.019 0.997; C -2.050 -1.341 1.916; N -1.994 -0.037 1.222; C -1.939 1.067 2.204; C -3.162 0.124 0.329; H -2.069 -2.156 1.177; H -2.957 -1.412 2.540; H -1.170 -1.458 2.565; H -1.063 0.942 2.858; H -1.864 2.031 1.679; H -2.848 1.078 2.829; H -3.179 -0.689 -0.411; H -4.099 0.097 0.910; H -3.098 1.086 -0.198"}}], "notes_on_the_results": {"doubts": ["In r²SCAN-D4 and B2GP-PLYP-D3(BJ) the first search's form of In(NMe3)⁻ is lower than the one given, by up to 0.06 eV."]}, "run_times": ["search over shapes, conformers and spins, with the learned potential OrbMol-v2, 2 runs (14 to 18 atoms): 40 to 83 s each on 4 vCPUs (AMD EPYC).", "ωB97X-D3(BJ) relaxations of a neutral species, with its vibrations, and its single points in four functionals and with spin–orbit coupling, and its ions at that structure, its Hartree–Fock orbitals and its dipole in small fields, in PySCF, 2 runs (14 to 18 atoms): 689 to 943 s each on 8 vCPUs (AMD EPYC, Intel Xeon).", "CCSD(T) in a quadruple-zeta basis, in PySCF, 8 runs (14 to 18 atoms): 230 to 5,446 s each on 16 vCPUs (AMD EPYC, Intel Xeon).", "search over the ions' shapes, conformers and spins, with the learned potential OrbMol-v2, 5 runs (4 to 18 atoms): 17 to 49 s each on 4 vCPUs (AMD EPYC, Intel Xeon).", "ωB97X-D3(BJ) relaxations of a cation, with its vibrations, and its single points in four functionals and with spin–orbit coupling, in PySCF, 2 runs (14 to 18 atoms): 310 to 924 s each on 8 vCPUs (AMD EPYC).", "ωB97X-D3(BJ) relaxations of an anion, in PySCF (18 atoms): 288 s on 8 vCPUs (AMD EPYC).", "ωB97X-D3(BJ) relaxations of an anion, with its vibrations, and its single points in four functionals and with spin–orbit coupling, in PySCF (14 atoms): 677 s on 8 vCPUs (Intel Xeon).", "ωB97X-D3(BJ) relaxations of an anion, with its vibrations, and its single points in four functionals and with spin–orbit coupling, in PySCF (14 atoms): 429 s on 16 vCPUs (AMD EPYC).", "ωB97X-D3(BJ) relaxations of a neutral species, with its vibrations, and its single points in four functionals and with spin–orbit coupling, and its ions at that structure, its Hartree–Fock orbitals and its dipole in small fields, in PySCF, 3 runs (4 to 13 atoms): 35 to 304 s each on 4 vCPUs (AMD EPYC).", "CCSD(T) in a quadruple-zeta basis, in PySCF, 6 runs (4 to 5 atoms): 9 to 133 s each on 4 vCPUs (AMD EPYC).", "ωB97X-D3(BJ) relaxations of a cation, with its vibrations, and its single points in four functionals and with spin–orbit coupling, in PySCF, 3 runs (4 to 13 atoms): 17 to 242 s each on 4 vCPUs (AMD EPYC).", "ωB97X-D3(BJ) relaxations of an anion, with its vibrations, and its single points in four functionals and with spin–orbit coupling, in PySCF, 2 runs (4 to 5 atoms): 29 to 179 s each on 4 vCPUs (AMD EPYC).", "CCSD(T) in a quadruple-zeta basis, in PySCF, 2 runs (13 atoms): 190 to 281 s each on 8 vCPUs (AMD EPYC, Intel Xeon).", "ωB97X-D3(BJ) relaxations of an anion, in PySCF (13 atoms): 129 s on 4 vCPUs (AMD EPYC)."]}